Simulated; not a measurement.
{"material": "Rh6Sn5B2", "space_group": "P-62m (189)", "method": "Plane-wave PAW DFT in our DFT code, on a perfect, fully ordered crystal, which may really be disordered, or stable only at another pressure or temperature. The main method, r²SCAN, relaxed it at 0 K within its space group, and searched its primitive cell for a lower electronic or magnetic state. Its Fermi surface is in r²SCAN, PBEsol, LAK (the meta-GGA of Lebeda, Aschebrock and Kümmel), HSE06 and r²SCAN with spin–orbit coupling, all from that structure and any moments, with no further search. Spin–orbit coupling is left out unless it's named. The interpolated bands were cut into sheets at a row of energies, for a thermal mean at 295 K, and Chambers's formula was summed over the electrons' semiclassical orbits on them, without magnetic breakdown. Except in any section on phonons, the scattering isn't calculated. Every state is assumed to have either the same mean free path λ or the same relaxation time, whose size then cancels from the weak-field Hall coefficient. In LAK and r²SCAN with spin–orbit coupling the sheets are the program's coarser ones, since the run with the usual ones failed. The Hall tensors for assumed scattering in LAK and r²SCAN with spin–orbit coupling, at 295 K, and any bands' parts of them, come instead from further runs, in which our own code summed the weak-field limit of Chambers's formula over the sheets' triangles, with no orbits. Those sheets were cut at the usual accuracy.", "definitions": "The Hall tensor R is that of E = (R B) × J, and is negative for electrons. Its mean is a third of its trace. The Hall density is 1/|eR|, from that mean, and counts the carriers only for a single round pocket. ρλ is the resistivity times an equal path, and its mean is that of the mean conductivity. The Hall mobility is the size of the mean R over the mean resistivity, so in an anisotropic metal it mixes directions. It's left out where the anisotropy is extreme, or puts it above the mobility for every choice of axes. The ballistic conductance is per area of the named plane. x lies along a, y in the plane of a and b, and z at right angles to both.", "tests": "Our tests, as shares of a Hall tensor's largest component (or of 0.5e-10 m³/C, if that is more), for assumed scattering: in the main method, finer meshes and sheets moved about 4,000 metals' tensors at 0 K by a median 0.3%, about one in 100 by over 10%, and the worst by 56%. Our own sum over the triangles stands in for the orbits where the usual sheets failed, where ρλ differs over tenfold between directions, or where the tensors at 0 and 295 K lie very far apart. In PBEsol, VASP with BoltzTraP2 repeated 131 cells of up to 8 atoms within a median 2.5% for equal paths and 5% for equal times, though a tenth were over about 20% off, and the worst 73%. The finer settings moved the mean transverse magnetoresistance at 100 T nm by a median 0.3% of itself and up to 20%, where it's over 0.001%. HSE06's k-mesh is twice as coarse as the others', and neither it nor the phonons' meshes were tested.", "lab_check": "Our Hall coefficients missed their lab check, which was fixed beforehand for equal paths. In 15 nonmagnetic compounds at room temperature, two of them silicides and none an aluminide, the main method's differed from the measured ones by a median 59%, with one sign wrong, and 5 of 14 elements' signs were wrong too. For equal times the compounds' differed by 57%, with no sign wrong. With the phonons' own scattering they differed by 39%, with no sign wrong, in the 14 that gave a value. Most of the measurements are of films or were read off figures, and three doubtful ones were left out. Other studies of three of our worst misses, which we looked for only afterwards, differ from those used by up to tenfold and lie nearer to ours, so these figures may overstate our errors up to twofold.", "doubts": ["Some of these results are doubtful; see the notes after them."], "with_the_phonons'_scattering": "Its phonons weren't calculated, so its stability is unchecked too.", "Hall_coefficient_at_295_K_for_assumed_scattering_1e-10_m3_C": {"r²SCAN": {"equal_mean_free_paths": {"field along a": 3.08, "field along c": -2.02, "mean": 1.38}, "equal_relaxation_times": {"field along a": 2.17, "field along c": -3.0, "mean": 0.443}}, "PBEsol": {"equal_mean_free_paths": {"field along a": 3.23, "field along c": -1.59, "mean": 1.62}, "equal_relaxation_times": {"field along a": 2.26, "field along c": -2.54, "mean": 0.66}}, "LAK": {"equal_mean_free_paths": {"field along a": 2.42, "field along c": -3.56, "mean": 0.429}, "equal_relaxation_times": {"field along a": 1.86, "field along c": -4.04, "mean": -0.105}}, "HSE06": {"equal_mean_free_paths": {"field along a": 2.68, "field along c": -2.15, "mean": 1.07}, "equal_relaxation_times": {"field along a": 1.86, "field along c": -2.75, "mean": 0.326}}, "r²SCAN with spin–orbit coupling": {"equal_mean_free_paths": {"field along a": 4.38, "field along c": -0.375, "mean": 2.79}, "equal_relaxation_times": {"field along a": 3.45, "field along c": -1.05, "mean": 1.95}}}, "its_mean_for_equal_paths": {"sign": "All 5 methods with a value have it positive, though they share that assumption.", "range_across_methods_1e-10_m3_C": 2.36, "as_percent_of_their_mean_size": 160.0, "equal_times_give_the_opposite_sign_in": ["LAK"]}, "from_that_mean": {"r²SCAN": {"sign": "as of holes", "Hall_density_1e22_per_cm3": 4.53, "Hall_density_per_atom": 0.735, "Hall_mobility_for_each_nm_of_path_cm2_V_s": 0.589}, "PBEsol": {"sign": "as of holes", "Hall_density_1e22_per_cm3": 3.84, "Hall_density_per_atom": 0.623, "Hall_mobility_for_each_nm_of_path_cm2_V_s": 0.699}, "HSE06": {"sign": "as of holes", "Hall_density_1e22_per_cm3": 5.81, "Hall_density_per_atom": 0.942, "Hall_mobility_for_each_nm_of_path_cm2_V_s": 0.458}, "r²SCAN with spin–orbit coupling": {"sign": "as of holes", "Hall_density_1e22_per_cm3": 2.24, "Hall_density_per_atom": 0.363, "Hall_mobility_for_each_nm_of_path_cm2_V_s": 1.15}}, "by_band_in_r²SCAN_for_equal_paths": {"about": "The bands near the Fermi level, upwards in energy, but for those with next to no part. Two that a screw axis sticks together on a face of the zone count as one.", "bands": [{"percent_of_the_conductivity": 5.2, "part_of_the_mean_Hall_coefficient_1e-10_m3_C": 2.01}, {"percent_of_the_conductivity": 53.7, "part_of_the_mean_Hall_coefficient_1e-10_m3_C": 7.5}, {"percent_of_the_conductivity": 36.1, "part_of_the_mean_Hall_coefficient_1e-10_m3_C": -6.5}, {"percent_of_the_conductivity": 3.3, "part_of_the_mean_Hall_coefficient_1e-10_m3_C": -0.941}, {"percent_of_the_conductivity": 1.6, "part_of_the_mean_Hall_coefficient_1e-10_m3_C": -0.688}]}, "magnetoresistance": {"about": "The rise of the resistivity in a field, in % and to no finer than 0.001, for equal paths. It depends only on the field times the path. A mean is over fields and currents along x, y and z. These values have no lab check.", "transverse_mean": {"r²SCAN": {"100 T nm": 3.6, "1000 T nm": 81.0}, "PBEsol": {"100 T nm": 3.5, "1000 T nm": 80.0}, "LAK": {"100 T nm": 3.6, "1000 T nm": 83.0}, "HSE06": {"100 T nm": 3.6, "1000 T nm": 82.0}, "r²SCAN with spin–orbit coupling": {"100 T nm": 3.3, "1000 T nm": 81.0}}, "longitudinal_mean": {"r²SCAN": {"100 T nm": 1.9, "1000 T nm": 19.0}, "PBEsol": {"100 T nm": 1.9, "1000 T nm": 20.0}, "LAK": {"100 T nm": 1.9, "1000 T nm": 20.0}, "HSE06": {"100 T nm": 2.0, "1000 T nm": 20.0}, "r²SCAN with spin–orbit coupling": {"100 T nm": 1.6, "1000 T nm": 18.0}}, "in_r²SCAN_at_100_T_nm": {"field along x": {"current along x": 1.7, "current along y": 2.6, "current along z": 5.2}, "field along y": {"current along x": 2.6, "current along y": 1.7, "current along z": 5.3}, "field along z": {"current along x": 2.9, "current along y": 2.9, "current along z": 2.3}}}, "Fermi_surface": {"r²SCAN": {"rho_lambda_1e-16_ohm_m2": {"along a": 24.7, "along c": 21.2, "mean": 23.4}, "mean_speed_1e5_m_s": 5.77, "ballistic_conductance_1e15_S_m2": {"(0001)": 0.346, "(10-10)": 0.307, "(11-20)": 0.315, "(10-11)": 0.323}}, "PBEsol": {"rho_lambda_1e-16_ohm_m2": {"along a": 23.9, "along c": 22.1, "mean": 23.3}, "mean_speed_1e5_m_s": 5.38, "ballistic_conductance_1e15_S_m2": {"(0001)": 0.338, "(10-10)": 0.314, "(11-20)": 0.321, "(10-11)": 0.323}}, "LAK": {"rho_lambda_1e-16_ohm_m2": {"along a": 26.5, "along c": 20.1, "mean": 23.9}, "mean_speed_1e5_m_s": 5.89, "ballistic_conductance_1e15_S_m2": {"(0001)": 0.355, "(10-10)": 0.292, "(11-20)": 0.299, "(10-11)": 0.32}}, "HSE06": {"rho_lambda_1e-16_ohm_m2": {"along a": 24.9, "along c": 21.0, "mean": 23.5}, "mean_speed_1e5_m_s": 6.81, "ballistic_conductance_1e15_S_m2": {"(0001)": 0.346, "(10-10)": 0.305, "(11-20)": 0.313, "(10-11)": 0.323}}, "r²SCAN with spin–orbit coupling": {"rho_lambda_1e-16_ohm_m2": {"along a": 25.3, "along c": 22.3, "mean": 24.2}, "mean_speed_1e5_m_s": 5.63, "ballistic_conductance_1e15_S_m2": {"(0001)": 0.33, "(10-10)": 0.298, "(11-20)": 0.305, "(10-11)": 0.311}}}, "at_0_K": {"Hall_coefficient_1e-10_m3_C": {"r²SCAN": {"equal_mean_free_paths": {"field along a": 5.81, "field along c": 3.31, "mean": 4.98}, "equal_relaxation_times": {"field along a": 2.75, "field along c": -1.23, "mean": 1.43}}}, "largest_change_of_a_component_with_finer_meshes_and_sheets_in_r²SCAN": {"equal_mean_free_paths": {"1e-10_m3_C": 0.004, "percent_of_the_largest_component": 0.1}, "equal_relaxation_times": {"1e-10_m3_C": 0.014, "percent_of_the_largest_component": 0.5}}}, "copper_calculated_likewise": {"Hall_coefficient_at_295_K_1e-10_m3_C": {"with_the_phonons'_scattering": {"r²SCAN": -0.399, "PBEsol": -0.389, "RPBE": -0.477}, "equal_mean_free_paths": {"r²SCAN": -0.357, "PBEsol": -0.358, "LAK": -0.35, "HSE06": -0.375}, "equal_relaxation_times": {"r²SCAN": -0.452, "PBEsol": -0.453, "LAK": -0.444, "HSE06": -0.472}}, "transverse_magnetoresistance_at_100_T_nm_percent": {"r²SCAN": 0.027, "PBEsol": 0.027, "LAK": 0.027, "HSE06": 0.028}}, "structure_in_r²SCAN": {"conventional_cell": {"lengths_A": [6.6041, 6.6041, 5.5815], "angles_deg": [90.0, 90.0, 120.0]}, "primitive_vectors_A": [[6.6041, 0.0, 0.0], [-3.302, 5.7193, 0.0], [0.0, 0.0, 5.5815]], "fractional_sites": [["Rh", 0.2523, 0.0, 0.2472], ["Rh", 0.0, 0.2523, 0.2472], ["Rh", 0.7477, 0.7477, 0.2472], ["Rh", 0.2523, 0.0, 0.7528], ["Rh", 0.0, 0.2523, 0.7528], ["Rh", 0.7477, 0.7477, 0.7528], ["Sn", 0.3333, 0.6667, 0.0], ["Sn", 0.6667, 0.3333, 0.0], ["Sn", 0.597, 0.0, 0.5], ["Sn", 0.0, 0.597, 0.5], ["Sn", 0.403, 0.403, 0.5], ["B", 0.0, 0.0, 0.0], ["B", 0.0, 0.0, 0.5]]}, "notes_on_the_results": {"doubts": ["In HSE06 the program warned of a possible lower state, with a gap or unpaired spins, though true metals can get that warning too. None was searched for.", "In r²SCAN its bands' parts of the mean Hall coefficient for equal paths nearly cancel, so unequal scattering could change even its sign."]}, "run_times": ["r²SCAN relaxation of the crystal, with a search for lower electronic states, in our DFT code (13 atoms): 234 s on 32 vCPUs (Intel Xeon).", "r²SCAN Fermi sheets at 295 K, with their orbits in a magnetic field, in our DFT code (13 atoms): 213 s on 16 vCPUs (AMD EPYC).", "r²SCAN Fermi sheets at 0 K, with their orbits in a magnetic field, in our DFT code, 2 runs (13 atoms): 54 to 156 s each on 16 vCPUs (AMD EPYC, AMD EPYC 9755).", "PBEsol Fermi sheets at 295 K, with their orbits in a magnetic field, in our DFT code (13 atoms): 392 s on 16 vCPUs (AMD EPYC 9755).", "LAK Fermi sheets at 295 K, with their orbits in a magnetic field, in our DFT code, in which at least one calculation stopped for want of memory: 412 s on 16 vCPUs (Intel Xeon).", "LAK Fermi sheets at 295 K, with their orbits in a magnetic field, in our DFT code (13 atoms): 66 s on 16 vCPUs (Intel Xeon).", "HSE06 Fermi sheets at 295 K, with their orbits in a magnetic field, in our DFT code (13 atoms): 882 s on 16 vCPUs (AMD EPYC 9755).", "r²SCAN with spin–orbit coupling Fermi sheets at 295 K, with their orbits in a magnetic field, in our DFT code, in which at least one calculation stopped for want of memory: 362 s on 16 vCPUs (Intel Xeon).", "r²SCAN with spin–orbit coupling Fermi sheets at 295 K, with their orbits in a magnetic field, in our DFT code (13 atoms): 191 s on 16 vCPUs (AMD EPYC 9755).", "LAK Fermi sheets at 295 K, for the sum over their triangles, in our DFT code (13 atoms): 756 s on 16 vCPUs (Intel Xeon).", "r²SCAN with spin–orbit coupling Fermi sheets at 295 K, for the sum over their triangles, in our DFT code (13 atoms): 2,727 s on 16 vCPUs (Intel Xeon)."]}